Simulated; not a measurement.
{"material": "amorphous Sc₀.₆Mg₀.₄O₁.₃ on 4H-SiC", "family": "amorphous insulators on GaN and silicon carbide", "design": {"channel": "4H-SiC", "host": "Sc", "guest": "Mg", "share": 0.4, "nitrogen": 0}, "what": "one periodic stack of amorphous Sc₀.₆Mg₀.₄O₁.₃ and 4H-SiC(0001), with two interfaces", "formula": "Mg19Sc28C120H24O73Si120", "method": "Quenched from the melt with the learned potential PET-MAD, and partly relaxed in r²SCAN with the channel's inner planes held. The barriers use this stack's line-up, HSE06 edges for the channel, and dielectric-dependent PBE0 edges for the vibrating glass. The channel is two mirrored halves, whose backs are capped with hydrogen and face each other across a gap.", "check_against_measurements": {"summary": "Barriers for holes were compared with 18 photoemission values from three groups, mostly of simple oxides on GaN. A change of insulator within one group's values was 0.63 eV off, against 1.03 eV for predicting no change, but among the metal oxides alone it was hardly better than predicting no change. Barriers for electrons failed the same check (1.6 eV off, no better than no change), and oxynitrides, the interface's own dipole and the other properties are unchecked.", "properties": {"barrier for holes": {"bar": "missed, with an error in a change of 0.63 eV, where 0.5 was allowed and predicting no change gives 1.03", "least_change_taken_as_resolved": "0.65 eV"}}, "failed": {"barrier for electrons": "an error in a change of 1.63 eV, against a bar of 0.50 and 1.60 for predicting no change"}}, "known_limit": "Against 12 measured cases on GaN and SiC, ten of this method's conduction edges were within about 0.8 eV, as often high as low. MgO's was about 3 eV too low, and that of an oxide of Al and Ti 1.5 eV too high. So a change in the barrier for electrons between insulators was no better than predicting none.", "caveats": ["By our own rule, a cell is partly crystallised if its cations' strongest Bragg peak is over half a perfect crystal's. Glassy ones have 0.15 to 0.4 of it, and some lie between.", "The hybrid's gaps of these glasses can miss those of real films by about 2 eV either way. Silica's is 9.9 eV against a measured 8.9 (Afanas'ev and Stesmans, 2000), and MgO's barriers on GaN are 2.3 eV for holes and 0.1 for electrons, against a measured 1.2 and 2.8 (Supardan and colleagues, 2019)."], "quench_ps": 13.8, "partly_crystallised": false, "strongest_bragg_peak_of_the_cations": 0.266, "barriers_ev": {"electrons": 0.806, "holes": 2.11}, "r2scan_gap_at_one_k_point_ev": 1.199, "largest_force_left_ev_angstrom": 0.046, "structure_from_learned_potential": {"lattice_angstrom": [[9.228, 5.328, 0.0], [-9.228, 5.328, 0.0], [0.0, 0.0, 46.401]], "sites_fractional": [["Si", 0.0021, 0.5042, 0.5824], ["Si", 0.1688, 0.8394, 0.5919], ["Si", 0.0046, 0.0067, 0.592], ["Si", 0.1715, 0.3391, 0.5926], ["Si", 0.3365, 0.6716, 0.5918], ["Si", 0.3369, 0.1722, 0.5906], ["Si", 0.5045, 0.5055, 0.5912], ["Si", 0.6666, 0.8382, 0.5908], ["Si", 0.5022, 0.0014, 0.5918], ["Si", 0.666, 0.3335, 0.5905], ["Si", 0.8313, 0.6738, 0.5902], ["Si", 0.8334, 0.1729, 0.5917], ["C", 0.1695, 0.6725, 0.5776], ["C", 0.3348, 0.0027, 0.5778], ["C", 0.1692, 0.1725, 0.5775], ["C", 0.3358, 0.5041, 0.5781], ["C", 0.4997, 0.8353, 0.5768], ["C", 0.5031, 0.3385, 0.577], ["C", 0.6666, 0.6712, 0.5764], ["C", 0.8363, 0.0061, 0.5783], ["C", 0.6678, 0.1692, 0.5771], ["C", 0.8338, 0.5041, 0.5775], ["C", 0.0023, 0.8381, 0.5778], ["C", 0.0031, 0.3367, 0.5773], ["Si", 0.1682, 0.6686, 0.5358], ["Si", 0.3335, 0.0005, 0.5369], ["Si", 0.1671, 0.1677, 0.5368], ["Si", 0.3343, 0.5006, 0.537], ["Si", 0.5001, 0.8334, 0.5365], ["Si", 0.5, 0.3339, 0.5364], ["Si", 0.6661, 0.6676, 0.5362], ["Si", 0.8337, 0.0009, 0.537], ["Si", 0.6661, 0.1662, 0.5366], ["Si", 0.8325, 0.5005, 0.5357], ["Si", 0.0006, 0.8351, 0.5368], ["Si", 0.0006, 0.3328, 0.5358], ["C", 0.1667, 0.5, 0.5229], ["C", 0.3333, 0.8333, 0.5229], ["C", 0.1667, 1.0, 0.5229], ["C", 0.3333, 0.3333, 0.5229], ["C", 0.5, 0.6667, 0.5229], ["C", 0.5, 0.1667, 0.5229], ["C", 0.6667, 0.5, 0.5229], ["C", 0.8333, 0.8333, 0.5229], ["C", 0.6667, 1.0, 0.5229], ["C", 0.8333, 0.3333, 0.5229], ["C", 0.0, 0.6667, 0.5229], ["C", 0.0, 0.1667, 0.5229], ["Si", 0.1667, 0.5, 0.4821], ["Si", 0.3333, 0.8333, 0.4821], ["Si", 0.1667, 1.0, 0.4821], ["Si", 0.3333, 0.3333, 0.4821], ["Si", 0.5, 0.6667, 0.4821], ["Si", 0.5, 0.1667, 0.4821], ["Si", 0.6667, 0.5, 0.4821], ["Si", 0.8333, 0.8333, 0.4821], ["Si", 0.6667, 1.0, 0.4821], ["Si", 0.8333, 0.3333, 0.4821], ["Si", 0.0, 0.6667, 0.4821], ["Si", 0.0, 0.1667, 0.4821], ["C", 0.1667, 0.6667, 0.4685], ["C", 0.3333, 0.0, 0.4685], ["C", 0.1667, 0.1667, 0.4685], ["C", 0.3333, 0.5, 0.4685], ["C", 0.5, 0.8333, 0.4685], ["C", 0.5, 0.3333, 0.4685], ["C", 0.6667, 0.6667, 0.4685], ["C", 0.8333, 0.0, 0.4685], ["C", 0.6667, 0.1667, 0.4685], ["C", 0.8333, 0.5, 0.4685], ["C", 0.0, 0.8333, 0.4685], ["C", 0.0, 0.3333, 0.4685], ["Si", 0.1667, 0.6667, 0.4278], ["Si", 0.3333, 0.0, 0.4278], ["Si", 0.1667, 0.1667, 0.4278], ["Si", 0.3333, 0.5, 0.4278], ["Si", 0.5, 0.8333, 0.4278], ["Si", 0.5, 0.3333, 0.4278], ["Si", 0.6667, 0.6667, 0.4278], ["Si", 0.8333, 0.0, 0.4278], ["Si", 0.6667, 0.1667, 0.4278], ["Si", 0.8333, 0.5, 0.4278], ["Si", 0.0, 0.8333, 0.4278], ["Si", 0.0, 0.3333, 0.4278], ["C", 1.0, 0.5, 0.4144], ["C", 0.1667, 0.8333, 0.4144], ["C", 0.0, 0.0, 0.4144], ["C", 0.1667, 0.3333, 0.4144], ["C", 0.3333, 0.6667, 0.4144], ["C", 0.3333, 0.1667, 0.4144], ["C", 0.5, 0.5, 0.4144], ["C", 0.6667, 0.8333, 0.4144], ["C", 0.5, 1.0, 0.4144], ["C", 0.6667, 0.3333, 0.4144], ["C", 0.8333, 0.6667, 0.4144], ["C", 0.8333, 0.1667, 0.4144], ["Si", 1.0, 0.5, 0.3735], ["Si", 0.1667, 0.8333, 0.3735], ["Si", 0.0, 0.0, 0.3735], ["Si", 0.1667, 0.3333, 0.3735], ["Si", 0.3333, 0.6667, 0.3735], ["Si", 0.3333, 0.1667, 0.3735], ["Si", 0.5, 0.5, 0.3735], ["Si", 0.6667, 0.8333, 0.3735], ["Si", 0.5, 1.0, 0.3735], ["Si", 0.6667, 0.3333, 0.3735], ["Si", 0.8333, 0.6667, 0.3735], ["Si", 0.8333, 0.1667, 0.3735], ["C", 0.1667, 0.6667, 0.3599], ["C", 0.3333, 0.0, 0.3599], ["C", 0.1667, 0.1667, 0.3599], ["C", 0.3333, 0.5, 0.3599], ["C", 0.5, 0.8333, 0.3599], ["C", 0.5, 0.3333, 0.3599], ["C", 0.6667, 0.6667, 0.3599], ["C", 0.8333, 0.0, 0.3599], ["C", 0.6667, 0.1667, 0.3599], ["C", 0.8333, 0.5, 0.3599], ["C", 0.0, 0.8333, 0.3599], ["C", 0.0, 0.3333, 0.3599], ["H", 0.1667, 0.6667, 0.3369], ["H", 0.3333, 0.0, 0.3369], ["H", 0.1667, 0.1667, 0.3369], ["H", 0.3333, 0.5, 0.3369], ["H", 0.5, 0.8333, 0.3369], ["H", 0.5, 0.3333, 0.3369], ["H", 0.6667, 0.6667, 0.3369], ["H", 0.8333, 0.0, 0.3369], ["H", 0.6667, 0.1667, 0.3369], ["H", 0.8333, 0.5, 0.3369], ["H", 0.0, 0.8333, 0.3369], ["H", 0.0, 0.3333, 0.3369], ["Si", 0.9995, 0.4976, 0.9985], ["Si", 0.1678, 0.8299, 0.9999], ["Si", 0.9979, 0.9944, 0.999], ["Si", 0.165, 0.333, 0.9991], ["Si", 0.3317, 0.6643, 0.9993], ["Si", 0.3329, 0.1642, 0.0004], ["Si", 0.498, 0.4972, 0.0009], ["Si", 0.6674, 0.831, 0.0003], ["Si", 0.503, 0.0001, 0.9985], ["Si", 0.665, 0.3281, 0.9982], ["Si", 0.8325, 0.6621, 0.999], ["Si", 0.8362, 0.1669, 0.9999], ["C", 0.1665, 0.6639, 0.0132], ["C", 0.3355, 0.9988, 0.013], ["C", 0.1651, 0.1646, 0.0125], ["C", 0.3322, 0.4989, 0.0134], ["C", 0.4995, 0.8319, 0.0125], ["C", 0.4995, 0.3309, 0.0134], ["C", 0.666, 0.6642, 0.0135], ["C", 0.8336, 0.9978, 0.0133], ["C", 0.667, 0.1645, 0.013], ["C", 0.8317, 0.4956, 0.0125], ["C", 1.0, 0.8295, 0.0131], ["C", 0.0008, 0.3329, 0.0134], ["Si", 0.1664, 0.666, 0.054], ["Si", 0.3341, 0.9999, 0.054], ["Si", 0.1661, 0.1663, 0.0538], ["Si", 0.3328, 0.4999, 0.0542], ["Si", 0.4998, 0.8333, 0.0539], ["Si", 0.5002, 0.3329, 0.0542], ["Si", 0.6668, 0.6664, 0.0542], ["Si", 0.8335, 0.9996, 0.0541], ["Si", 0.6666, 0.1664, 0.0538], ["Si", 0.8331, 0.4991, 0.0535], ["Si", 0.9999, 0.8325, 0.0539], ["Si", 0.0002, 0.3335, 0.054], ["C", 0.1667, 0.5, 0.0677], ["C", 0.3333, 0.8333, 0.0677], ["C", 0.1667, 1.0, 0.0677], ["C", 0.3333, 0.3333, 0.0677], ["C", 0.5, 0.6667, 0.0677], ["C", 0.5, 0.1667, 0.0677], ["C", 0.6667, 0.5, 0.0677], ["C", 0.8333, 0.8333, 0.0677], ["C", 0.6667, 1.0, 0.0677], ["C", 0.8333, 0.3333, 0.0677], ["C", 0.0, 0.6667, 0.0677], ["C", 0.0, 0.1667, 0.0677], ["Si", 0.1667, 0.5, 0.1085], ["Si", 0.3333, 0.8333, 0.1085], ["Si", 0.1667, 1.0, 0.1085], ["Si", 0.3333, 0.3333, 0.1085], ["Si", 0.5, 0.6667, 0.1085], ["Si", 0.5, 0.1667, 0.1085], ["Si", 0.6667, 0.5, 0.1085], ["Si", 0.8333, 0.8333, 0.1085], ["Si", 0.6667, 1.0, 0.1085], ["Si", 0.8333, 0.3333, 0.1085], ["Si", 0.0, 0.6667, 0.1085], ["Si", 0.0, 0.1667, 0.1085], ["C", 0.1667, 0.6667, 0.1221], ["C", 0.3333, 0.0, 0.1221], ["C", 0.1667, 0.1667, 0.1221], ["C", 0.3333, 0.5, 0.1221], ["C", 0.5, 0.8333, 0.1221], ["C", 0.5, 0.3333, 0.1221], ["C", 0.6667, 0.6667, 0.1221], ["C", 0.8333, 0.0, 0.1221], ["C", 0.6667, 0.1667, 0.1221], ["C", 0.8333, 0.5, 0.1221], ["C", 0.0, 0.8333, 0.1221], ["C", 0.0, 0.3333, 0.1221], ["Si", 0.1667, 0.6667, 0.1628], ["Si", 0.3333, 0.0, 0.1628], ["Si", 0.1667, 0.1667, 0.1628], ["Si", 0.3333, 0.5, 0.1628], ["Si", 0.5, 0.8333, 0.1628], ["Si", 0.5, 0.3333, 0.1628], ["Si", 0.6667, 0.6667, 0.1628], ["Si", 0.8333, 0.0, 0.1628], ["Si", 0.6667, 0.1667, 0.1628], ["Si", 0.8333, 0.5, 0.1628], ["Si", 0.0, 0.8333, 0.1628], ["Si", 0.0, 0.3333, 0.1628], ["C", 1.0, 0.5, 0.1762], ["C", 0.1667, 0.8333, 0.1762], ["C", 0.0, 0.0, 0.1762], ["C", 0.1667, 0.3333, 0.1762], ["C", 0.3333, 0.6667, 0.1762], ["C", 0.3333, 0.1667, 0.1762], ["C", 0.5, 0.5, 0.1762], ["C", 0.6667, 0.8333, 0.1762], ["C", 0.5, 1.0, 0.1762], ["C", 0.6667, 0.3333, 0.1762], ["C", 0.8333, 0.6667, 0.1762], ["C", 0.8333, 0.1667, 0.1762], ["Si", 1.0, 0.5, 0.2171], ["Si", 0.1667, 0.8333, 0.2171], ["Si", 0.0, 0.0, 0.2171], ["Si", 0.1667, 0.3333, 0.2171], ["Si", 0.3333, 0.6667, 0.2171], ["Si", 0.3333, 0.1667, 0.2171], ["Si", 0.5, 0.5, 0.2171], ["Si", 0.6667, 0.8333, 0.2171], ["Si", 0.5, 1.0, 0.2171], ["Si", 0.6667, 0.3333, 0.2171], ["Si", 0.8333, 0.6667, 0.2171], ["Si", 0.8333, 0.1667, 0.2171], ["C", 0.1667, 0.6667, 0.2306], ["C", 0.3333, 0.0, 0.2306], ["C", 0.1667, 0.1667, 0.2306], ["C", 0.3333, 0.5, 0.2306], ["C", 0.5, 0.8333, 0.2306], ["C", 0.5, 0.3333, 0.2306], ["C", 0.6667, 0.6667, 0.2306], ["C", 0.8333, 0.0, 0.2306], ["C", 0.6667, 0.1667, 0.2306], ["C", 0.8333, 0.5, 0.2306], ["C", 0.0, 0.8333, 0.2306], ["C", 0.0, 0.3333, 0.2306], ["H", 0.1667, 0.6667, 0.2537], ["H", 0.3333, 0.0, 0.2537], ["H", 0.1667, 0.1667, 0.2537], ["H", 0.3333, 0.5, 0.2537], ["H", 0.5, 0.8333, 0.2537], ["H", 0.5, 0.3333, 0.2537], ["H", 0.6667, 0.6667, 0.2537], ["H", 0.8333, 0.0, 0.2537], ["H", 0.6667, 0.1667, 0.2537], ["H", 0.8333, 0.5, 0.2537], ["H", 0.0, 0.8333, 0.2537], ["H", 0.0, 0.3333, 0.2537], ["O", 0.1647, 0.8337, 0.6276], ["Sc", 0.8644, 0.5839, 0.7002], ["O", 0.1831, 0.836, 0.9647], ["O", 0.4454, 0.1186, 0.831], ["O", 0.5934, 0.0228, 0.7946], ["O", 0.8346, 0.3102, 0.8385], ["O", 0.1629, 0.3072, 0.7312], ["O", 0.6702, 0.338, 0.6254], ["O", 0.5303, 0.6975, 0.678], ["O", 0.7932, 0.7193, 0.6879], ["O", 0.2422, 0.8086, 0.8544], ["O", 0.5031, 0.8184, 0.9125], ["O", 0.8739, 0.0241, 0.7333], ["Mg", 0.1648, 0.8256, 0.8914], ["Sc", 0.0053, 0.201, 0.7612], ["Sc", 0.5372, 0.3877, 0.7607], ["O", 0.0554, 0.9608, 0.8512], ["O", 0.51, 0.9942, 0.6261], ["Sc", 0.6146, 0.6347, 0.7152], ["O", 0.9663, 0.5594, 0.6638], ["O", 0.1741, 0.3451, 0.9636], ["Sc", 0.1403, 0.4964, 0.9349], ["O", 0.5859, 0.7664, 0.7397], ["O", 0.3449, 0.1787, 0.6255], ["Sc", 0.9914, 0.1715, 0.6542], ["Sc", 0.323, 0.6791, 0.8716], ["Mg", 0.6776, 0.6966, 0.6505], ["Sc", 0.2044, 0.3431, 0.8813], ["Sc", 0.5088, 0.3273, 0.6544], ["O", 0.6556, 0.6387, 0.9166], ["O", 0.432, 0.1846, 0.7391], ["Mg", 0.661, 0.4868, 0.9432], ["Mg", 0.1626, 0.6797, 0.7624], ["O", 0.3973, 0.5028, 0.8612], ["Mg", 0.4067, 0.724, 0.7101], ["O", 0.3784, 0.1474, 0.6803], ["O", 0.9023, 0.3008, 0.7434], ["Sc", 0.4846, 0.0735, 0.7033], ["O", 0.658, 0.1383, 0.6783], ["Mg", 0.2323, 0.7334, 0.6597], ["O", 0.8175, 0.6766, 0.6247], ["Sc", 0.6549, 0.9316, 0.8817], ["O", 0.8378, 0.1648, 0.965], ["Mg", 0.1328, 0.6889, 0.822], ["O", 0.667, 0.8296, 0.9643], ["O", 0.2354, 0.5753, 0.6827], ["Sc", 0.4217, 0.9217, 0.8227], ["Mg", 0.9344, 0.9362, 0.6969], ["O", 0.9949, 0.9782, 0.9638], ["Sc", 0.6965, 0.9474, 0.7636], ["O", 0.6145, 0.0468, 0.7347], ["Sc", 0.7022, 0.0181, 0.9401], ["Sc", 0.81, 0.3421, 0.6579], ["O", 0.0095, 0.4988, 0.9637], ["Sc", 0.0962, 0.4566, 0.7139], ["O", 0.1741, 0.1746, 0.9072], ["O", 0.3245, 0.6704, 0.6268], ["O", 0.1856, 0.5372, 0.8385], ["O", 0.8113, 0.0047, 0.6752], ["Mg", 0.3416, 0.8333, 0.938], ["Sc", 0.8544, 0.4528, 0.7604], ["O", 0.8846, 0.0476, 0.7908], ["O", 0.1135, 0.1295, 0.6824], ["Sc", 0.8029, 0.1353, 0.7085], ["Mg", 0.2618, 0.0946, 0.8442], ["O", 0.5116, 0.5107, 0.6269], ["Mg", 0.5339, 0.1133, 0.765], ["O", 0.8193, 0.6543, 0.9642], ["O", 0.0761, 0.8594, 0.6811], ["O", 0.1675, 0.3449, 0.6278], ["O", 0.3331, 0.6648, 0.9631], ["O", 0.5111, 0.0014, 0.9622], ["Mg", 0.4994, 0.1633, 0.9345], ["O", 0.0002, 0.5547, 0.7917], ["O", 0.014, 0.8552, 0.9109], ["Sc", 0.1636, 0.9815, 0.9408], ["O", 0.3343, 0.4865, 0.9149], ["Mg", 0.9764, 0.0681, 0.8282], ["O", 0.4071, 0.8772, 0.6849], ["O", 0.9542, 0.3023, 0.6828], ["O", 0.1888, 0.2399, 0.8416], ["O", 0.8472, 0.1987, 0.6265], ["Sc", 0.3045, 0.2599, 0.7089], ["Mg", 0.5216, 0.4925, 0.8908], ["Sc", 0.3019, 0.4323, 0.8211], ["O", 0.0434, 0.366, 0.8976], ["O", 0.2054, 0.6747, 0.9082], ["Mg", 0.6515, 0.2198, 0.818], ["O", 0.2701, 0.8174, 0.793], ["Mg", 0.3076, 0.4663, 0.7583], ["O", 0.3299, 0.1611, 0.9642], ["Sc", 0.5981, 0.9344, 0.6579], ["Sc", 0.1947, 0.0318, 0.6567], ["O", 0.2657, 0.6068, 0.7408], ["Sc", 0.9901, 0.0038, 0.8886], ["Sc", 0.5056, 0.6664, 0.9379], ["O", 0.0074, 0.5837, 0.7298], ["O", 0.0207, 0.0179, 0.6273], ["O", 0.6898, 0.4088, 0.6812], ["Sc", 0.8561, 0.2508, 0.8774], ["O", 0.429, 0.443, 0.7891], ["O", 0.8672, 0.0766, 0.8624], ["Sc", 0.3432, 0.5228, 0.6548], ["O", 0.3214, 0.9862, 0.9159], ["O", 0.4463, 0.453, 0.7306], ["Mg", 0.0103, 0.4036, 0.8151], ["O", 0.6621, 0.8377, 0.6257], ["Sc", 0.3225, 0.3191, 0.9393], ["Mg", 0.8358, 0.8062, 0.9376], ["O", 0.1357, 0.3615, 0.7901], ["O", 0.8055, 0.9446, 0.9124], ["O", 0.3907, 0.3931, 0.6761], ["O", 0.6618, 0.3138, 0.7808], ["O", 0.4991, 0.3362, 0.916], ["O", 0.6493, 0.3182, 0.9632], ["O", 0.4923, 0.4927, 0.965], ["Mg", 0.9764, 0.7343, 0.6491], ["O", 0.7306, 0.5332, 0.7395], ["O", 0.6821, 0.1175, 0.9017], ["O", 0.507, 0.8322, 0.851]]}, "structure_after_r2scan": {"lattice_angstrom": [[9.228, 5.328, 0.0], [-9.228, 5.328, 0.0], [0.0, 0.0, 46.401]], "sites_fractional": [["Si", 0.0005, 0.5025, 0.5831], ["Si", 0.1671, 0.8373, 0.5919], ["Si", 0.0027, 0.0043, 0.592], ["Si", 0.1696, 0.3367, 0.5925], ["Si", 0.3349, 0.6697, 0.592], ["Si", 0.3351, 0.1699, 0.5907], ["Si", 0.503, 0.5034, 0.5913], ["Si", 0.6649, 0.8362, 0.5908], ["Si", 0.5006, 0.9998, 0.5918], ["Si", 0.6648, 0.3317, 0.5905], ["Si", 0.8296, 0.672, 0.5903], ["Si", 0.8317, 0.171, 0.5915], ["C", 0.1681, 0.6706, 0.5777], ["C", 0.3336, 0.0012, 0.5779], ["C", 0.1677, 0.1704, 0.5776], ["C", 0.3344, 0.5024, 0.5783], ["C", 0.4984, 0.834, 0.577], ["C", 0.5015, 0.3365, 0.5771], ["C", 0.6651, 0.6696, 0.5765], ["C", 0.8348, 0.0043, 0.5784], ["C", 0.6663, 0.1675, 0.5771], ["C", 0.8325, 0.5028, 0.5775], ["C", 0.0006, 0.8362, 0.5778], ["C", 0.0018, 0.3354, 0.5773], ["Si", 0.1678, 0.6681, 0.5358], ["Si", 0.3332, 0.0002, 0.537], ["Si", 0.167, 0.1674, 0.5369], ["Si", 0.3341, 0.5003, 0.5371], ["Si", 0.4998, 0.8331, 0.5367], ["Si", 0.4998, 0.3335, 0.5366], ["Si", 0.6659, 0.6674, 0.5363], ["Si", 0.8333, 0.0005, 0.5371], ["Si", 0.6658, 0.1657, 0.5366], ["Si", 0.8326, 0.5003, 0.5357], ["Si", 0.0004, 0.8348, 0.5368], ["Si", 0.0004, 0.3328, 0.5358], ["C", 0.1667, 0.5, 0.5229], ["C", 0.3333, 0.8333, 0.5229], ["C", 0.1667, 1.0, 0.5229], ["C", 0.3333, 0.3333, 0.5229], ["C", 0.5, 0.6667, 0.5229], ["C", 0.5, 0.1667, 0.5229], ["C", 0.6667, 0.5, 0.5229], ["C", 0.8333, 0.8333, 0.5229], ["C", 0.6667, 1.0, 0.5229], ["C", 0.8333, 0.3333, 0.5229], ["C", 0.0, 0.6667, 0.5229], ["C", 0.0, 0.1667, 0.5229], ["Si", 0.1667, 0.5, 0.4821], ["Si", 0.3333, 0.8333, 0.4821], ["Si", 0.1667, 1.0, 0.4821], ["Si", 0.3333, 0.3333, 0.4821], ["Si", 0.5, 0.6667, 0.4821], ["Si", 0.5, 0.1667, 0.4821], ["Si", 0.6667, 0.5, 0.4821], ["Si", 0.8333, 0.8333, 0.4821], ["Si", 0.6667, 1.0, 0.4821], ["Si", 0.8333, 0.3333, 0.4821], ["Si", 0.0, 0.6667, 0.4821], ["Si", 0.0, 0.1667, 0.4821], ["C", 0.1667, 0.6667, 0.4685], ["C", 0.3333, 0.0, 0.4685], ["C", 0.1667, 0.1667, 0.4685], ["C", 0.3333, 0.5, 0.4685], ["C", 0.5, 0.8333, 0.4685], ["C", 0.5, 0.3333, 0.4685], ["C", 0.6667, 0.6667, 0.4685], ["C", 0.8333, 0.0, 0.4685], ["C", 0.6667, 0.1667, 0.4685], ["C", 0.8333, 0.5, 0.4685], ["C", 0.0, 0.8333, 0.4685], ["C", 0.0, 0.3333, 0.4685], ["Si", 0.1667, 0.6667, 0.4278], ["Si", 0.3333, 0.0, 0.4278], ["Si", 0.1667, 0.1667, 0.4278], ["Si", 0.3333, 0.5, 0.4278], ["Si", 0.5, 0.8333, 0.4278], ["Si", 0.5, 0.3333, 0.4278], ["Si", 0.6667, 0.6667, 0.4278], ["Si", 0.8333, 0.0, 0.4278], ["Si", 0.6667, 0.1667, 0.4278], ["Si", 0.8333, 0.5, 0.4278], ["Si", 0.0, 0.8333, 0.4278], ["Si", 0.0, 0.3333, 0.4278], ["C", 1.0, 0.5, 0.4144], ["C", 0.1667, 0.8333, 0.4144], ["C", 0.0, 0.0, 0.4144], ["C", 0.1667, 0.3333, 0.4144], ["C", 0.3333, 0.6667, 0.4144], ["C", 0.3333, 0.1667, 0.4144], ["C", 0.5, 0.5, 0.4144], ["C", 0.6667, 0.8333, 0.4144], ["C", 0.5, 1.0, 0.4144], ["C", 0.6667, 0.3333, 0.4144], ["C", 0.8333, 0.6667, 0.4144], ["C", 0.8333, 0.1667, 0.4144], ["Si", 1.0, 0.5, 0.3735], ["Si", 0.1667, 0.8333, 0.3735], ["Si", 0.0, 0.0, 0.3735], ["Si", 0.1667, 0.3333, 0.3735], ["Si", 0.3333, 0.6667, 0.3735], ["Si", 0.3333, 0.1667, 0.3735], ["Si", 0.5, 0.5, 0.3735], ["Si", 0.6667, 0.8333, 0.3735], ["Si", 0.5, 1.0, 0.3735], ["Si", 0.6667, 0.3333, 0.3735], ["Si", 0.8333, 0.6667, 0.3735], ["Si", 0.8333, 0.1667, 0.3735], ["C", 0.1667, 0.6667, 0.3599], ["C", 0.3333, 0.0, 0.3599], ["C", 0.1667, 0.1667, 0.3599], ["C", 0.3333, 0.5, 0.3599], ["C", 0.5, 0.8333, 0.3599], ["C", 0.5, 0.3333, 0.3599], ["C", 0.6667, 0.6667, 0.3599], ["C", 0.8333, 0.0, 0.3599], ["C", 0.6667, 0.1667, 0.3599], ["C", 0.8333, 0.5, 0.3599], ["C", 0.0, 0.8333, 0.3599], ["C", 0.0, 0.3333, 0.3599], ["H", 0.1667, 0.6667, 0.3369], ["H", 0.3333, 0.0, 0.3369], ["H", 0.1667, 0.1667, 0.3369], ["H", 0.3333, 0.5, 0.3369], ["H", 0.5, 0.8333, 0.3369], ["H", 0.5, 0.3333, 0.3369], ["H", 0.6667, 0.6667, 0.3369], ["H", 0.8333, 0.0, 0.3369], ["H", 0.6667, 0.1667, 0.3369], ["H", 0.8333, 0.5, 0.3369], ["H", 0.0, 0.8333, 0.3369], ["H", 0.0, 0.3333, 0.3369], ["Si", 0.9987, 0.4968, 0.9988], ["Si", 0.1669, 0.829, 0.0001], ["Si", 0.9969, 0.9933, 0.9993], ["Si", 0.1642, 0.332, 0.9995], ["Si", 0.3307, 0.6632, 0.9996], ["Si", 0.3319, 0.163, 0.0007], ["Si", 0.4972, 0.4963, 0.0013], ["Si", 0.6665, 0.8301, 0.0007], ["Si", 0.5022, 0.9994, 0.9989], ["Si", 0.6643, 0.3275, 0.9985], ["Si", 0.8316, 0.6611, 0.9993], ["Si", 0.8349, 0.1656, 0.0], ["C", 0.1657, 0.6632, 0.0133], ["C", 0.3347, 0.998, 0.0132], ["C", 0.1643, 0.1637, 0.0126], ["C", 0.3315, 0.498, 0.0136], ["C", 0.4987, 0.831, 0.0127], ["C", 0.4987, 0.33, 0.0134], ["C", 0.6654, 0.6635, 0.0136], ["C", 0.833, 0.997, 0.0134], ["C", 0.6665, 0.1641, 0.0131], ["C", 0.8313, 0.495, 0.0126], ["C", 0.9992, 0.8286, 0.0132], ["C", 0.9997, 0.3318, 0.0134], ["Si", 0.1662, 0.6658, 0.054], ["Si", 0.334, 0.9998, 0.054], ["Si", 0.1658, 0.1661, 0.0538], ["Si", 0.3327, 0.4998, 0.0542], ["Si", 0.4995, 0.8331, 0.0539], ["Si", 0.4999, 0.3327, 0.0542], ["Si", 0.6666, 0.6662, 0.0542], ["Si", 0.8334, 0.9994, 0.0541], ["Si", 0.6665, 0.1664, 0.0538], ["Si", 0.833, 0.4988, 0.0536], ["Si", 0.9997, 0.8321, 0.0539], ["Si", 0.9999, 0.3332, 0.054], ["C", 0.1667, 0.5, 0.0677], ["C", 0.3333, 0.8333, 0.0677], ["C", 0.1667, 1.0, 0.0677], ["C", 0.3333, 0.3333, 0.0677], ["C", 0.5, 0.6667, 0.0677], ["C", 0.5, 0.1667, 0.0677], ["C", 0.6667, 0.5, 0.0677], ["C", 0.8333, 0.8333, 0.0677], ["C", 0.6667, 1.0, 0.0677], ["C", 0.8333, 0.3333, 0.0677], ["C", 0.0, 0.6667, 0.0677], ["C", 0.0, 0.1667, 0.0677], ["Si", 0.1667, 0.5, 0.1085], ["Si", 0.3333, 0.8333, 0.1085], ["Si", 0.1667, 1.0, 0.1085], ["Si", 0.3333, 0.3333, 0.1085], ["Si", 0.5, 0.6667, 0.1085], ["Si", 0.5, 0.1667, 0.1085], ["Si", 0.6667, 0.5, 0.1085], ["Si", 0.8333, 0.8333, 0.1085], ["Si", 0.6667, 1.0, 0.1085], ["Si", 0.8333, 0.3333, 0.1085], ["Si", 0.0, 0.6667, 0.1085], ["Si", 0.0, 0.1667, 0.1085], ["C", 0.1667, 0.6667, 0.1221], ["C", 0.3333, 0.0, 0.1221], ["C", 0.1667, 0.1667, 0.1221], ["C", 0.3333, 0.5, 0.1221], ["C", 0.5, 0.8333, 0.1221], ["C", 0.5, 0.3333, 0.1221], ["C", 0.6667, 0.6667, 0.1221], ["C", 0.8333, 0.0, 0.1221], ["C", 0.6667, 0.1667, 0.1221], ["C", 0.8333, 0.5, 0.1221], ["C", 0.0, 0.8333, 0.1221], ["C", 0.0, 0.3333, 0.1221], ["Si", 0.1667, 0.6667, 0.1628], ["Si", 0.3333, 0.0, 0.1628], ["Si", 0.1667, 0.1667, 0.1628], ["Si", 0.3333, 0.5, 0.1628], ["Si", 0.5, 0.8333, 0.1628], ["Si", 0.5, 0.3333, 0.1628], ["Si", 0.6667, 0.6667, 0.1628], ["Si", 0.8333, 0.0, 0.1628], ["Si", 0.6667, 0.1667, 0.1628], ["Si", 0.8333, 0.5, 0.1628], ["Si", 0.0, 0.8333, 0.1628], ["Si", 0.0, 0.3333, 0.1628], ["C", 1.0, 0.5, 0.1762], ["C", 0.1667, 0.8333, 0.1762], ["C", 0.0, 0.0, 0.1762], ["C", 0.1667, 0.3333, 0.1762], ["C", 0.3333, 0.6667, 0.1762], ["C", 0.3333, 0.1667, 0.1762], ["C", 0.5, 0.5, 0.1762], ["C", 0.6667, 0.8333, 0.1762], ["C", 0.5, 1.0, 0.1762], ["C", 0.6667, 0.3333, 0.1762], ["C", 0.8333, 0.6667, 0.1762], ["C", 0.8333, 0.1667, 0.1762], ["Si", 1.0, 0.5, 0.2171], ["Si", 0.1667, 0.8333, 0.2171], ["Si", 0.0, 0.0, 0.2171], ["Si", 0.1667, 0.3333, 0.2171], ["Si", 0.3333, 0.6667, 0.2171], ["Si", 0.3333, 0.1667, 0.2171], ["Si", 0.5, 0.5, 0.2171], ["Si", 0.6667, 0.8333, 0.2171], ["Si", 0.5, 1.0, 0.2171], ["Si", 0.6667, 0.3333, 0.2171], ["Si", 0.8333, 0.6667, 0.2171], ["Si", 0.8333, 0.1667, 0.2171], ["C", 0.1667, 0.6667, 0.2306], ["C", 0.3333, 0.0, 0.2306], ["C", 0.1667, 0.1667, 0.2306], ["C", 0.3333, 0.5, 0.2306], ["C", 0.5, 0.8333, 0.2306], ["C", 0.5, 0.3333, 0.2306], ["C", 0.6667, 0.6667, 0.2306], ["C", 0.8333, 0.0, 0.2306], ["C", 0.6667, 0.1667, 0.2306], ["C", 0.8333, 0.5, 0.2306], ["C", 0.0, 0.8333, 0.2306], ["C", 0.0, 0.3333, 0.2306], ["H", 0.1667, 0.6667, 0.2537], ["H", 0.3333, 0.0, 0.2537], ["H", 0.1667, 0.1667, 0.2537], ["H", 0.3333, 0.5, 0.2537], ["H", 0.5, 0.8333, 0.2537], ["H", 0.5, 0.3333, 0.2537], ["H", 0.6667, 0.6667, 0.2537], ["H", 0.8333, 0.0, 0.2537], ["H", 0.6667, 0.1667, 0.2537], ["H", 0.8333, 0.5, 0.2537], ["H", 0.0, 0.8333, 0.2537], ["H", 0.0, 0.3333, 0.2537], ["O", 0.1612, 0.8302, 0.6276], ["Sc", 0.8611, 0.5786, 0.6999], ["O", 0.1824, 0.8354, 0.965], ["O", 0.4379, 0.1073, 0.8305], ["O", 0.5865, 0.0118, 0.7944], ["O", 0.8281, 0.3049, 0.8383], ["O", 0.1566, 0.2966, 0.7313], ["O", 0.6684, 0.3348, 0.6254], ["O", 0.5257, 0.6911, 0.678], ["O", 0.7877, 0.7122, 0.688], ["O", 0.2335, 0.8005, 0.854], ["O", 0.5068, 0.8228, 0.9144], ["O", 0.8668, 0.0143, 0.733], ["Mg", 0.1636, 0.821, 0.8919], ["Sc", 0.9978, 0.1891, 0.7611], ["Sc", 0.5305, 0.3779, 0.7607], ["O", 0.0487, 0.9519, 0.8509], ["O", 0.5065, 0.9926, 0.6263], ["Sc", 0.6067, 0.6229, 0.7147], ["O", 0.9664, 0.5555, 0.6634], ["O", 0.1738, 0.3438, 0.9639], ["Sc", 0.1392, 0.493, 0.9357], ["O", 0.5795, 0.7536, 0.74], ["O", 0.3412, 0.1754, 0.6256], ["Sc", 0.9867, 0.1651, 0.6538], ["Sc", 0.3135, 0.6694, 0.8708], ["Mg", 0.6748, 0.6927, 0.6502], ["Sc", 0.2013, 0.335, 0.8823], ["Sc", 0.5056, 0.3213, 0.654], ["O", 0.6535, 0.6381, 0.9167], ["O", 0.4237, 0.174, 0.739], ["Mg", 0.6596, 0.4862, 0.9435], ["Mg", 0.1555, 0.669, 0.7623], ["O", 0.3897, 0.4986, 0.8614], ["Mg", 0.4001, 0.7132, 0.7101], ["O", 0.3746, 0.142, 0.6802], ["O", 0.8955, 0.2897, 0.7435], ["Sc", 0.4769, 0.0632, 0.7029], ["O", 0.6517, 0.131, 0.6784], ["Mg", 0.2224, 0.719, 0.6597], ["O", 0.8149, 0.673, 0.6248], ["Sc", 0.651, 0.9277, 0.8822], ["O", 0.835, 0.1611, 0.9652], ["Mg", 0.1236, 0.6817, 0.8217], ["O", 0.6656, 0.8276, 0.9646], ["O", 0.2306, 0.5632, 0.683], ["Sc", 0.4143, 0.9113, 0.8225], ["Mg", 0.9282, 0.9297, 0.6966], ["O", 0.9944, 0.9768, 0.9641], ["Sc", 0.6891, 0.9362, 0.7632], ["O", 0.6062, 0.0352, 0.7344], ["Sc", 0.6985, 0.0149, 0.9404], ["Sc", 0.807, 0.3364, 0.6576], ["O", 0.0088, 0.4975, 0.9639], ["Sc", 0.0905, 0.4452, 0.7141], ["O", 0.1701, 0.1678, 0.9079], ["O", 0.3223, 0.6666, 0.6271], ["O", 0.1793, 0.5317, 0.8373], ["O", 0.8053, 0.9973, 0.6748], ["Mg", 0.3407, 0.8319, 0.9385], ["Sc", 0.8465, 0.4421, 0.7598], ["O", 0.877, 0.0364, 0.7908], ["O", 0.1097, 0.1245, 0.682], ["Sc", 0.7958, 0.1258, 0.7083], ["Mg", 0.2553, 0.0849, 0.8442], ["O", 0.509, 0.5064, 0.627], ["Mg", 0.5264, 0.1023, 0.7647], ["O", 0.8175, 0.6526, 0.9644], ["O", 0.0705, 0.8543, 0.6813], ["O", 0.1645, 0.3398, 0.6279], ["O", 0.3311, 0.6621, 0.9634], ["O", 0.5098, 0.0003, 0.9626], ["Mg", 0.4975, 0.1615, 0.9349], ["O", 0.9914, 0.5453, 0.7912], ["O", 0.0111, 0.8499, 0.9111], ["Sc", 0.1612, 0.9792, 0.9409], ["O", 0.332, 0.4831, 0.9153], ["Mg", 0.9697, 0.0588, 0.8283], ["O", 0.3989, 0.8667, 0.685], ["O", 0.9479, 0.2939, 0.683], ["O", 0.1846, 0.2327, 0.8425], ["O", 0.8443, 0.1948, 0.6265], ["Sc", 0.3002, 0.2522, 0.7086], ["Mg", 0.5175, 0.493, 0.8911], ["Sc", 0.2944, 0.4234, 0.8214], ["O", 0.0422, 0.3627, 0.8971], ["O", 0.2061, 0.6714, 0.9083], ["Mg", 0.6454, 0.208, 0.8176], ["O", 0.2619, 0.8079, 0.7926], ["Mg", 0.3001, 0.4547, 0.7585], ["O", 0.3277, 0.1589, 0.9644], ["Sc", 0.5906, 0.9269, 0.6574], ["Sc", 0.1911, 0.0262, 0.6562], ["O", 0.2599, 0.5965, 0.7411], ["Sc", 0.9859, 0.9966, 0.8888], ["Sc", 0.504, 0.665, 0.9386], ["O", 0.0013, 0.5726, 0.7295], ["O", 0.0168, 0.013, 0.6274], ["O", 0.6884, 0.4031, 0.6812], ["Sc", 0.8539, 0.2461, 0.8771], ["O", 0.4223, 0.4321, 0.7894], ["O", 0.8636, 0.072, 0.8624], ["Sc", 0.3406, 0.5161, 0.6543], ["O", 0.3198, 0.9836, 0.9159], ["O", 0.4392, 0.4434, 0.731], ["Mg", 0.0035, 0.3955, 0.8146], ["O", 0.658, 0.8329, 0.6257], ["Sc", 0.3223, 0.3176, 0.9401], ["Mg", 0.8339, 0.805, 0.9383], ["O", 0.1272, 0.348, 0.7903], ["O", 0.8037, 0.9417, 0.9125], ["O", 0.3919, 0.3903, 0.6764], ["O", 0.655, 0.3028, 0.7804], ["O", 0.4974, 0.3353, 0.916], ["O", 0.6477, 0.318, 0.9634], ["O", 0.4907, 0.4913, 0.9653], ["Mg", 0.9737, 0.7298, 0.6489], ["O", 0.7243, 0.5243, 0.7392], ["O", 0.6819, 0.1161, 0.9015], ["O", 0.4992, 0.8255, 0.8519]]}, "definitions": "The barrier for holes is the channel's valence edge less the insulator's, and that for electrons is the insulator's conduction edge less the channel's. By our own rule, the glass's valence edge passes over one filled level for every 20 anions, which in oxides usually puts it 0.2 to 0.7 eV under the highest, and with nitrogen can put it further. Its conduction edge passes over up to as many empty levels that are spread over fewer than ten atoms.", "run_times": ["r²SCAN and HSE06 on the channel's crystal (8 atoms): 8 s on 16 vCPUs (Intel Xeon).", "melt, quench and vibrations of the glass with PET-MAD, 6 runs (115 atoms): 2,374 to 2,617 s each on 4 vCPUs (AMD EPYC).", "r²SCAN relaxation of the glass in the DFT code, 6 runs (115 atoms): 91 to 563 s each on 16 vCPUs (AMD EPYC, Intel Xeon).", "levels of the glass in the DFT code, once with HSE06 and twice with dielectric-dependent PBE0, 6 runs (115 atoms): 310 to 725 s each on 16 vCPUs (AMD EPYC, Intel Xeon).", "melt and quench of the insulator on the channel with PET-MAD, 10 runs (288 atoms): 724 to 2,003 s each on 16 vCPUs (AMD EPYC, Intel Xeon).", "r²SCAN relaxation of the stack in the DFT code, 10 runs (384 atoms): 183 to 628 s each on 16 vCPUs (AMD EPYC, Intel Xeon)."]}